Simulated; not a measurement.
{"material": "monolayer WSi₂N₄ on As(01-12)", "family": "contacts to monolayer semiconductors", "design": {"channel": "WSi2N4", "contact": "As", "face": "(01-12)"}, "system": "monolayer WSi₂N₄ on As(01-12)", "channel": "WSi₂N₄", "contact": "As", "contact_structure": "arsenic type", "contact_face": "(01-12)", "method": "One unstrained sheet on a slab of the contact, relaxed in r²SCAN+rVV10 by our DFT code, with 0.1 eV of Gaussian smearing, from a structure that the learned potential PET-MAD had chosen and relaxed. The free sheet's HSE06 band edges, with spin–orbit shifts from r²SCAN in VASP, are placed by the electrostatic potential at the sheet's innermost atoms. The values are the cells' weighted mean.", "check_against_measurements": {"summary": "Against published spectra of 18 monolayers on clean conductors (such as those of Bruix et al.), hole barriers were 0.20 eV off (root mean square, and 0.64 at worst), and the change from one channel to another 0.13 eV off, while three monolayer transistors' electron barriers (Xing et al. and Liu et al.) were 0.16 to 0.63 eV under the calculated ones. The change from one contact to another is much less sure: in those spectra it was 0.23 eV off, no better than predicting no change (0.20), and in devices, mostly of thicker flakes that were calculated as one sheet, it was 0.34 eV off against 0.42, a gain that rests on one laboratory's series, with only 5 of 14 large calculated changes measured at half their size or more. One more measured contact gave no result, as its relaxation didn't settle. A later comparison, with one spectrum each of MoSSe, WSSe, PtTe₂, phosphorene, arsenene and PbI₂ (such as that of Sakano et al.), was worse: their hole barriers were 0.38 eV off (0.73 for phosphorene), and a change of channel 0.41 eV, against 0.73 for predicting none. Beyond those, only the dichalcogenides of Mo and W, PtSe₂, InSe and GaSe were compared. The other properties, the metallic compounds and most of the other contacts weren't.", "properties": {"electron barrier": {"bar": "missed, with an error of 0.23 eV in a change of contact in spectra, against 0.20 for predicting no change, though it met the bar in devices and, over all the spectra, for a change of channel", "least_change_taken_as_resolved": "0.45 eV"}, "hole barrier": {"bar": "missed, with an error of 0.23 eV in a change of contact in spectra, against 0.20 for predicting no change, though it met the bar in devices and, over all the spectra, for a change of channel", "least_change_taken_as_resolved": "0.45 eV"}}, "failed": {"a barrier's change between two contacts, against spectra": "an error in a change of 0.23 eV, against a bar of 0.40 and 0.20 for predicting no change, though it beat that against devices"}}, "limits": "This is an ideal, clean and static contact to an undoped sheet, unlike a metal that is evaporated straight onto one. The free sheet's edges are moved rigidly, which leaves out the contact's screening of the gap and the mixing of their states. Barriers read from transistors can be far lower. Only pure Fe, Co and Ni have spin, and no charge density wave is looked for, though a contact's free top layer can relax into one. The sheet can shift one thin slab's work function by up to about 0.3 eV.", "definitions": "The electron barrier is the sheet's conduction edge less the Fermi level, and the hole barrier the Fermi level less its valence edge. The spacing is between the two facing planes of atoms. The work of separation parts the two without letting either relax.", "free_sheet": {"structure": "MoSi₂N₄ type (α₁)", "lattice_A": [2.892, 2.892], "ionisation_energy_eV": 5.548, "electron_affinity_eV": 2.854}, "values": {"electron_barrier_eV": 1.398, "hole_barrier_eV": 1.296, "work_function_of_slab_underside_eV": 4.446, "vacuum_level_change_on_adding_sheet_eV": -0.191, "rigid_work_of_separation_J_per_m2": 0.32, "spacing_between_outer_planes_A": 3.384}, "cells": [{"contact_thickness": "8 planes", "contact_strains": [0.0339, -0.0006], "area_A2": 65.18, "weight": 0.5, "values": {"electron_barrier_eV": 1.294, "hole_barrier_eV": 1.4, "work_function_of_slab_underside_eV": 4.196, "vacuum_level_change_on_adding_sheet_eV": -0.045, "rigid_work_of_separation_J_per_m2": 0.324, "spacing_between_outer_planes_A": 3.353}, "largest_force_eV_per_A": 0.007, "structure_from_learned_potential": {"cell_A": [[8.676, 0.0, 0.0], [-4.338, 7.513, 0.0], [0.0, 0.0, 32.603]], "symbols": ["W", "N", "Si", "N", "N", "Si", "N", "W", "N", "Si", "N", "N", "Si", "N", "W", "N", "Si", "N", "N", "Si", "N", "W", "N", "Si", "N", "N", "Si", "N", "W", "N", "Si", "N", "N", "Si", "N", "W", "N", "Si", "N", "N", "Si", "N", "W", "N", "Si", "N", "N", "Si", "N", "W", "N", "Si", "N", "N", "Si", "N", "W", "N", "Si", "N", "N", "Si", "N", "As", "As", "As", "As", "As", "As", "As", "As", "As", "As", "As", "As", "As", "As", "As", "As", "As", "As", "As", "As", "As", "As", "As", "As", "As", "As", "As", "As", "As", "As", "As", "As"], "positions_A": [[7.304, 0.219, 22.098], [7.303, 1.888, 23.368], [7.303, 1.886, 25.094], [8.749, 1.052, 25.602], [7.305, 1.889, 20.828], [7.305, 1.89, 19.103], [8.75, 1.054, 18.597], [5.858, 2.723, 22.099], [5.857, 4.393, 23.368], [5.857, 4.391, 25.094], [7.303, 3.557, 25.602], [5.858, 4.392, 20.83], [5.86, 4.392, 19.107], [7.308, 3.561, 18.603], [4.412, 5.228, 22.098], [4.411, 6.897, 23.368], [4.411, 6.896, 25.094], [5.857, 6.061, 25.602], [4.412, 6.897, 20.826], [4.414, 6.895, 19.099], [5.86, 6.059, 18.6], [10.196, 0.218, 22.098], [10.195, 1.888, 23.368], [10.195, 1.886, 25.094], [11.641, 1.052, 25.602], [10.194, 1.888, 20.829], [10.196, 1.889, 19.104], [11.64, 1.052, 18.602], [8.75, 2.723, 22.099], [8.749, 4.393, 23.368], [8.749, 4.391, 25.094], [10.195, 3.557, 25.602], [8.751, 4.394, 20.829], [8.755, 4.393, 19.106], [10.199, 3.557, 18.6], [7.304, 5.228, 22.099], [7.303, 6.897, 23.368], [7.303, 6.896, 25.094], [8.749, 6.061, 25.602], [7.305, 6.896, 20.828], [7.305, 6.895, 19.103], [8.754, 6.063, 18.598], [13.088, 0.218, 22.098], [13.086, 1.888, 23.368], [13.086, 1.887, 25.094], [14.533, 1.052, 25.602], [13.086, 1.888, 20.83], [13.088, 1.886, 19.106], [14.534, 1.055, 18.603], [11.641, 2.724, 22.098], [11.641, 4.393, 23.368], [11.641, 4.391, 25.094], [13.087, 3.557, 25.602], [11.643, 4.394, 20.826], [11.644, 4.393, 19.1], [13.091, 3.555, 18.6], [10.197, 5.228, 22.098], [10.195, 6.897, 23.368], [10.195, 6.896, 25.094], [11.641, 6.061, 25.602], [10.196, 6.897, 20.828], [10.199, 6.899, 19.102], [11.643, 6.063, 18.592], [0.196, -0.332, 15.214], [-1.982, 3.426, 15.214], [3.456, 1.556, 15.211], [1.276, 5.298, 15.215], [1.007, 2.025, 15.202], [-1.168, 5.786, 15.2], [4.248, 3.92, 15.196], [6.424, 0.143, 15.202], [6.178, 0.569, 12.783], [4.01, 4.325, 12.783], [0.756, 2.447, 12.783], [-1.413, 6.204, 12.783], [-1.724, 2.986, 12.786], [-3.893, 6.743, 12.786], [1.529, 4.865, 12.786], [3.698, 1.108, 12.786], [3.681, 1.137, 9.482], [1.512, 4.894, 9.482], [-1.741, 3.015, 9.482], [-3.91, 6.772, 9.482], [4.454, 3.555, 9.436], [2.285, 7.312, 9.436], [-0.968, 5.433, 9.436], [1.201, 1.677, 9.436], [1.184, 1.706, 7.032], [-0.985, 5.462, 7.032], [4.438, 3.584, 7.032], [2.269, 7.341, 7.032], [1.957, 4.123, 7.0], [4.126, 0.367, 7.0], [-3.465, 6.002, 7.0], [-1.296, 2.245, 7.0]]}, "structure_after_dft": {"cell_A": [[8.676, 0.0, 0.0], [-4.338, 7.513, 0.0], [0.0, 0.0, 32.603]], "symbols": ["W", "N", "Si", "N", "N", "Si", "N", "W", "N", "Si", "N", "N", "Si", "N", "W", "N", "Si", "N", "N", "Si", "N", "W", "N", "Si", "N", "N", "Si", "N", "W", "N", "Si", "N", "N", "Si", "N", "W", "N", "Si", "N", "N", "Si", "N", "W", "N", "Si", "N", "N", "Si", "N", "W", "N", "Si", "N", "N", "Si", "N", "W", "N", "Si", "N", "N", "Si", "N", "As", "As", "As", "As", "As", "As", "As", "As", "As", "As", "As", "As", "As", "As", "As", "As", "As", "As", "As", "As", "As", "As", "As", "As", "As", "As", "As", "As", "As", "As", "As", "As"], "positions_A": [[7.293, 0.206, 22.088], [7.293, 1.876, 23.34], [7.293, 1.876, 25.074], [8.739, 1.041, 25.567], [7.293, 1.876, 20.838], [7.292, 1.877, 19.104], [8.737, 1.042, 18.61], [5.847, 2.71, 22.089], [5.846, 4.38, 23.34], [5.847, 4.38, 25.074], [7.293, 3.546, 25.567], [5.846, 4.38, 20.84], [5.848, 4.38, 19.107], [7.295, 3.548, 18.62], [4.401, 5.216, 22.088], [4.401, 6.885, 23.339], [4.401, 6.885, 25.073], [5.847, 6.05, 25.567], [4.401, 6.885, 20.835], [4.401, 6.884, 19.098], [5.847, 6.047, 18.612], [10.184, 0.206, 22.088], [10.184, 1.876, 23.34], [10.185, 1.876, 25.074], [11.63, 1.041, 25.568], [10.183, 1.876, 20.839], [10.183, 1.877, 19.106], [11.627, 1.04, 18.619], [8.738, 2.711, 22.089], [8.739, 4.381, 23.34], [8.739, 4.38, 25.074], [10.185, 3.546, 25.567], [8.74, 4.381, 20.839], [8.741, 4.381, 19.105], [10.186, 3.544, 18.613], [7.293, 5.215, 22.089], [7.293, 6.885, 23.339], [7.293, 6.885, 25.074], [8.739, 6.05, 25.567], [7.293, 6.884, 20.838], [7.292, 6.883, 19.103], [8.739, 6.051, 18.611], [13.076, 0.206, 22.088], [13.076, 1.876, 23.34], [13.076, 1.876, 25.074], [14.522, 1.041, 25.567], [13.076, 1.876, 20.838], [13.075, 1.874, 19.104], [14.522, 1.042, 18.614], [11.63, 2.711, 22.088], [11.631, 4.38, 23.339], [11.631, 4.38, 25.074], [13.076, 3.546, 25.567], [11.631, 4.381, 20.836], [11.631, 4.381, 19.1], [13.078, 3.544, 18.612], [10.185, 5.215, 22.088], [10.185, 6.885, 23.339], [10.185, 6.885, 25.073], [11.63, 6.05, 25.567], [10.185, 6.885, 20.837], [10.185, 6.886, 19.104], [11.63, 6.05, 18.608], [0.193, -0.334, 15.263], [-1.982, 3.421, 15.256], [3.452, 1.549, 15.257], [1.277, 5.3, 15.262], [1.001, 2.024, 15.166], [-1.169, 5.782, 15.165], [4.248, 3.912, 15.16], [6.423, 0.145, 15.164], [6.178, 0.569, 12.744], [4.01, 4.325, 12.744], [0.756, 2.447, 12.744], [-1.413, 6.204, 12.744], [-1.724, 2.986, 12.821], [-3.893, 6.743, 12.821], [1.529, 4.865, 12.821], [3.698, 1.108, 12.821], [3.681, 1.137, 9.641], [1.512, 4.894, 9.641], [-1.741, 3.015, 9.641], [-3.91, 6.772, 9.641], [4.454, 3.555, 9.504], [2.285, 7.312, 9.504], [-0.968, 5.433, 9.504], [1.201, 1.677, 9.504], [1.184, 1.706, 7.09], [-0.985, 5.462, 7.09], [4.438, 3.584, 7.09], [2.269, 7.341, 7.09], [1.957, 4.123, 7.151], [4.126, 0.367, 7.151], [-3.465, 6.002, 7.151], [-1.296, 2.245, 7.151]]}}, {"contact_thickness": "10 planes", "contact_strains": [0.0339, -0.0006], "area_A2": 65.18, "weight": 0.5, "values": {"electron_barrier_eV": 1.502, "hole_barrier_eV": 1.192, "work_function_of_slab_underside_eV": 4.697, "vacuum_level_change_on_adding_sheet_eV": -0.337, "rigid_work_of_separation_J_per_m2": 0.317, "spacing_between_outer_planes_A": 3.415}, "largest_force_eV_per_A": 0.015, "structure_from_learned_potential": {"cell_A": [[8.676, 0.0, 0.0], [-4.338, 7.513, 0.0], [0.0, 0.0, 35.476]], "symbols": ["W", "N", "Si", "N", "N", "Si", "N", "W", "N", "Si", "N", "N", "Si", "N", "W", "N", "Si", "N", "N", "Si", "N", "W", "N", "Si", "N", "N", "Si", "N", "W", "N", "Si", "N", "N", "Si", "N", "W", "N", "Si", "N", "N", "Si", "N", "W", "N", "Si", "N", "N", "Si", "N", "W", "N", "Si", "N", "N", "Si", "N", "W", "N", "Si", "N", "N", "Si", "N", "As", "As", "As", "As", "As", "As", "As", "As", "As", "As", "As", "As", "As", "As", "As", "As", "As", "As", "As", "As", "As", "As", "As", "As", "As", "As", "As", "As", "As", "As", "As", "As", "As", "As", "As", "As", "As", "As", "As", "As"], "positions_A": [[7.313, 0.214, 24.97], [7.312, 1.884, 26.242], [7.312, 1.882, 27.968], [8.758, 1.048, 28.475], [7.313, 1.884, 23.702], [7.314, 1.885, 21.977], [8.759, 1.051, 21.474], [5.867, 2.718, 24.972], [5.866, 4.388, 26.241], [5.866, 4.386, 27.967], [7.312, 3.552, 28.476], [5.867, 4.388, 23.703], [5.87, 4.387, 21.978], [7.318, 3.556, 21.48], [4.421, 5.224, 24.97], [4.42, 6.893, 26.24], [4.42, 6.891, 27.967], [5.866, 6.057, 28.475], [4.421, 6.893, 23.698], [4.424, 6.891, 21.969], [5.87, 6.054, 21.473], [10.205, 0.214, 24.971], [10.204, 1.884, 26.241], [10.204, 1.882, 27.967], [11.65, 1.048, 28.476], [10.204, 1.884, 23.703], [10.205, 1.884, 21.978], [11.649, 1.046, 21.478], [8.759, 2.719, 24.972], [8.758, 4.389, 26.242], [8.758, 4.387, 27.968], [10.204, 3.552, 28.475], [8.76, 4.389, 23.703], [8.765, 4.389, 21.979], [10.209, 3.553, 21.473], [7.313, 5.223, 24.972], [7.312, 6.893, 26.242], [7.312, 6.891, 27.967], [8.758, 6.057, 28.476], [7.313, 6.892, 23.702], [7.314, 6.89, 21.977], [8.762, 6.059, 21.475], [13.097, 0.214, 24.971], [13.096, 1.884, 26.242], [13.096, 1.882, 27.967], [14.542, 1.048, 28.476], [13.096, 1.884, 23.702], [13.097, 1.882, 21.976], [14.544, 1.051, 21.476], [11.651, 2.719, 24.971], [11.65, 4.389, 26.241], [11.65, 4.387, 27.967], [13.096, 3.552, 28.475], [11.652, 4.389, 23.699], [11.653, 4.389, 21.971], [13.1, 3.551, 21.473], [10.206, 5.224, 24.971], [10.204, 6.893, 26.241], [10.204, 6.891, 27.967], [11.65, 6.057, 28.475], [10.206, 6.893, 23.701], [10.208, 6.894, 21.974], [11.652, 6.058, 21.467], [0.181, -0.306, 18.067], [-2.002, 3.462, 18.066], [3.439, 1.592, 18.061], [1.262, 5.326, 18.068], [1.001, 2.035, 18.013], [-1.171, 5.798, 18.012], [4.242, 3.935, 18.008], [6.422, 0.15, 18.014], [6.178, 0.569, 15.552], [4.01, 4.325, 15.552], [0.756, 2.447, 15.552], [-1.413, 6.204, 15.552], [-1.724, 2.986, 15.553], [-3.893, 6.743, 15.553], [1.529, 4.865, 15.553], [3.698, 1.108, 15.553], [3.681, 1.137, 12.578], [1.512, 4.894, 12.578], [-1.741, 3.015, 12.578], [-3.91, 6.772, 12.578], [4.454, 3.555, 12.439], [2.285, 7.312, 12.439], [-0.968, 5.433, 12.439], [1.201, 1.677, 12.439], [1.184, 1.706, 9.803], [-0.985, 5.462, 9.803], [4.438, 3.584, 9.803], [2.269, 7.341, 9.803], [1.957, 4.123, 9.741], [4.126, 0.367, 9.741], [-3.465, 6.002, 9.741], [-1.296, 2.245, 9.741], [7.362, 2.274, 7.195], [5.194, 6.031, 7.195], [1.94, 4.152, 7.195], [4.109, 0.396, 7.195], [-0.54, 4.692, 7.0], [1.629, 0.935, 7.0], [2.713, 6.57, 7.0], [4.882, 2.814, 7.0]]}, "structure_after_dft": {"cell_A": [[8.676, 0.0, 0.0], [-4.338, 7.513, 0.0], [0.0, 0.0, 35.476]], "symbols": ["W", "N", "Si", "N", "N", "Si", "N", "W", "N", "Si", "N", "N", "Si", "N", "W", "N", "Si", "N", "N", "Si", "N", "W", "N", "Si", "N", "N", "Si", "N", "W", "N", "Si", "N", "N", "Si", "N", "W", "N", "Si", "N", "N", "Si", "N", "W", "N", "Si", "N", "N", "Si", "N", "W", "N", "Si", "N", "N", "Si", "N", "W", "N", "Si", "N", "N", "Si", "N", "As", "As", "As", "As", "As", "As", "As", "As", "As", "As", "As", "As", "As", "As", "As", "As", "As", "As", "As", "As", "As", "As", "As", "As", "As", "As", "As", "As", "As", "As", "As", "As", "As", "As", "As", "As", "As", "As", "As", "As"], "positions_A": [[7.305, 0.206, 24.93], [7.305, 1.875, 26.181], [7.305, 1.875, 27.915], [8.751, 1.04, 28.408], [7.304, 1.875, 23.68], [7.304, 1.876, 21.946], [8.75, 1.042, 21.455], [5.859, 2.71, 24.931], [5.858, 4.38, 26.181], [5.859, 4.38, 27.915], [7.305, 3.545, 28.409], [5.859, 4.38, 23.681], [5.859, 4.38, 21.948], [7.306, 3.547, 21.46], [4.413, 5.215, 24.93], [4.413, 6.884, 26.18], [4.413, 6.884, 27.915], [5.859, 6.049, 28.408], [4.413, 6.884, 23.678], [4.413, 6.883, 21.942], [5.859, 6.047, 21.454], [10.196, 0.205, 24.93], [10.196, 1.875, 26.181], [10.197, 1.875, 27.915], [11.642, 1.04, 28.409], [10.196, 1.876, 23.681], [10.195, 1.876, 21.948], [11.64, 1.04, 21.46], [8.75, 2.71, 24.931], [8.751, 4.38, 26.181], [8.751, 4.38, 27.915], [10.197, 3.545, 28.409], [8.752, 4.38, 23.681], [8.753, 4.38, 21.947], [10.197, 3.544, 21.454], [7.305, 5.214, 24.931], [7.305, 6.884, 26.181], [7.305, 6.884, 27.915], [8.751, 6.049, 28.409], [7.305, 6.883, 23.68], [7.304, 6.883, 21.946], [8.751, 6.05, 21.455], [13.088, 0.206, 24.93], [13.088, 1.875, 26.181], [13.088, 1.875, 27.915], [14.534, 1.04, 28.409], [13.088, 1.875, 23.68], [13.088, 1.874, 21.947], [14.534, 1.041, 21.455], [11.642, 2.71, 24.93], [11.643, 4.38, 26.181], [11.643, 4.38, 27.915], [13.088, 3.545, 28.409], [11.643, 4.38, 23.679], [11.642, 4.38, 21.944], [13.089, 3.544, 21.456], [10.197, 5.215, 24.93], [10.197, 6.884, 26.181], [10.197, 6.884, 27.915], [11.642, 6.049, 28.408], [10.197, 6.884, 23.68], [10.197, 6.885, 21.946], [11.642, 6.05, 21.451], [0.177, -0.306, 18.045], [-1.997, 3.451, 18.036], [3.433, 1.577, 18.038], [1.261, 5.328, 18.043], [0.995, 2.034, 17.975], [-1.174, 5.791, 17.974], [4.244, 3.92, 17.97], [6.418, 0.154, 17.974], [6.178, 0.569, 15.512], [4.01, 4.325, 15.512], [0.756, 2.447, 15.512], [-1.413, 6.204, 15.512], [-1.724, 2.986, 15.514], [-3.893, 6.743, 15.514], [1.529, 4.865, 15.514], [3.698, 1.108, 15.514], [3.681, 1.137, 12.719], [1.512, 4.894, 12.719], [-1.741, 3.015, 12.719], [-3.91, 6.772, 12.719], [4.454, 3.555, 12.531], [2.285, 7.312, 12.531], [-0.968, 5.433, 12.531], [1.201, 1.677, 12.531], [1.184, 1.706, 9.865], [-0.985, 5.462, 9.865], [4.438, 3.584, 9.865], [2.269, 7.341, 9.865], [1.957, 4.123, 9.822], [4.126, 0.367, 9.822], [-3.465, 6.002, 9.822], [-1.296, 2.245, 9.822], [7.362, 2.274, 7.348], [5.194, 6.031, 7.348], [1.94, 4.152, 7.348], [4.109, 0.396, 7.348], [-0.54, 4.692, 7.21], [1.629, 0.935, 7.21], [2.713, 6.57, 7.21], [4.882, 2.814, 7.21]]}}], "run_times": ["starting structure from the learned potential PET-MAD, 2 runs (95 to 103 atoms): 75 s each on 16 vCPUs (AMD EPYC).", "r²SCAN+rVV10 relaxation in our DFT code (95 atoms): 765 s on 16 vCPUs (AMD EPYC).", "r²SCAN+rVV10 single point in our DFT code, 2 runs (95 to 103 atoms): 159 to 224 s each on 60 vCPUs (Intel Xeon).", "r²SCAN+rVV10 single points on the whole and its two parts in our DFT code (95 atoms): 234 s on 16 vCPUs (AMD EPYC).", "r²SCAN+rVV10 relaxation in our DFT code (103 atoms): 414 s on 60 vCPUs (AMD EPYC).", "r²SCAN+rVV10 single points on the whole and its two parts in our DFT code (103 atoms): 135 s on 60 vCPUs (AMD EPYC)."]}